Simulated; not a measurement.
{"series": "Guests on sites of Ti at the I2 stacking fault on (0 0 0 1) in hcp Ti", "what_changes": "the guest", "about": "These values are gathered from the members' own records, and the series may have further members that aren't given here. A pair of members is compared in the methods that have both. The methods disagree on it if two put it in opposite orders, each by more than any stated margin, and it's otherwise too close to tell if one is within that margin. Signs are counted likewise. A percentage is null where the mean size is within the margin. Agreement between methods doesn't show that they're right.", "quantities": [{"quantity": "the segregation energy on the site nearest the fault's middle, in eV", "methods_and_checks": [{"for": ["a vacancy of Ti"], "about": "Each energy is against a site far from the fault, and is negative where the fault binds the guest. r²SCAN relaxed a member in our DFT code, with plane waves and PAW, and any other functional is a single point on that structure, scaled to its own volume but for HSE06 and TASK. These segregation energies haven't been checked against measurements."}, {"for": ["Li on a site of Ti", "Be on a site of Ti", "Mg on a site of Ti", "Al on a site of Ti", "Si on a site of Ti", "P on a site of Ti", "S on a site of Ti", "Ca on a site of Ti", "Sc on a site of Ti", "V on a site of Ti", "Cr on a site of Ti", "Mn on a site of Ti", "Fe on a site of Ti", "Co on a site of Ti", "Ni on a site of Ti", "Cu on a site of Ti", "Zn on a site of Ti", "Ga on a site of Ti", "Ge on a site of Ti", "As on a site of Ti", "Se on a site of Ti", "Zr on a site of Ti", "Nb on a site of Ti", "Mo on a site of Ti", "Ru on a site of Ti", "Rh on a site of Ti", "Pd on a site of Ti", "Ag on a site of Ti", "Cd on a site of Ti", "In on a site of Ti", "Sn on a site of Ti", "Sb on a site of Ti", "La on a site of Ti", "Hf on a site of Ti", "Ta on a site of Ti", "W on a site of Ti", "Re on a site of Ti", "Os on a site of Ti", "Ir on a site of Ti", "Pt on a site of Ti", "Au on a site of Ti", "Pb on a site of Ti", "Bi on a site of Ti"], "about": "Each energy is against a site far from the fault, and is negative where the fault binds the guest. r²SCAN relaxed a member in our DFT code, with plane waves and PAW, and any other functional is a single point on that structure, scaled to its own volume but for HSE06 and TASK. No segregation energy has been checked directly. The changes that they imply in an intrinsic fault's energy missed their check against four measured alloys of Cu and Ag, with 5 to 10% of solute: all fell, as measured, but the median error was 75% (8 mJ/m²), and the three of Cu fell too far."}], "members": [{"member": "a vacancy of Ti", "note": "r²SCAN gave the host's atoms moments of up to 0.61 μB, though it isn't a magnet. It tends to overstate metals' magnetism.", "r2SCAN": -0.054, "PBEsol": 0.022, "RPBE": -0.018}, {"member": "Li on a site of Ti", "note": "r²SCAN gave the host's atoms moments of up to 0.55 μB, though it isn't a magnet. It tends to overstate metals' magnetism.", "r2SCAN": -0.15, "PBEsol": -0.087, "RPBE": -0.111}, {"member": "Be on a site of Ti", "note": "r²SCAN gave the host's atoms moments of up to 0.49 μB, though it isn't a magnet. It tends to overstate metals' magnetism.", "r2SCAN": -0.098, "PBEsol": -0.097, "RPBE": -0.08}, {"member": "Mg on a site of Ti", "note": "r²SCAN gave the host's atoms moments of up to 0.34 μB, though it isn't a magnet. It tends to overstate metals' magnetism.", "r2SCAN": -0.208, "PBEsol": -0.169, "RPBE": -0.183}, {"member": "Al on a site of Ti", "note": "r²SCAN gave the host's atoms moments of up to 0.32 μB, though it isn't a magnet. It tends to overstate metals' magnetism.", "r2SCAN": -0.206, "PBEsol": -0.205, "RPBE": -0.188}, {"member": "Si on a site of Ti", "note": "r²SCAN gave the host's atoms moments of up to 0.24 μB, though it isn't a magnet. It tends to overstate metals' magnetism.", "r2SCAN": -0.274, "PBEsol": -0.291, "RPBE": -0.256}, {"member": "P on a site of Ti", "r2SCAN": -0.376, "PBEsol": -0.385, "RPBE": -0.344}, {"member": "S on a site of Ti", "note": "The two farthest sites differ by 0.140 eV, or 47% of the largest energy near the fault, so the reference is that uncertain. The lowest form found isn't the same at every site, so a lower one may have been missed at some. The guest lies 0.36 Å off its site at the reference, and not every direction was tried at each site. r²SCAN gave the host's atoms moments of up to 0.33 μB, though it isn't a magnet. It tends to overstate metals' magnetism.", "r2SCAN": -0.298, "PBEsol": -0.306, "RPBE": -0.317}, {"member": "Ca on a site of Ti", "note": "r²SCAN gave the host's atoms moments of up to 0.48 μB, though it isn't a magnet. It tends to overstate metals' magnetism.", "r2SCAN": -0.194, "PBEsol": -0.131, "RPBE": -0.15}, {"member": "Sc on a site of Ti", "r2SCAN": 0.055, "PBEsol": 0.042, "RPBE": 0.048}, {"member": "V on a site of Ti", "note": "In r²SCAN our DFT code warned of cancelled_moments. In PBEsol the largest moments at the main sites are 0, 0 and 0 μB, unlike r²SCAN's, so its energies are of another magnetic state. In RPBE the largest moments at the main sites are 0.75, 0.75 and 0.83 μB, unlike r²SCAN's, so its energies are of another magnetic state. r²SCAN gave the host's atoms moments of up to 0.39 μB, though it isn't a magnet. It tends to overstate metals' magnetism. Every method takes the structures that r²SCAN prefers. At one or more sites, PBEsol prefers another form or spin, so from its own lowest structures its energies would differ.", "r2SCAN": -0.183}, {"member": "Cr on a site of Ti", "note": "In PBEsol the largest moments at the main sites are 2.24, 2.19 and 2.28 μB, unlike r²SCAN's, so its energies are of another magnetic state. r²SCAN gave the host's atoms moments of up to 0.39 μB, though it isn't a magnet. It tends to overstate metals' magnetism.", "r2SCAN": -0.088, "PBEsol": -0.006, "RPBE": -0.021}, {"member": "Mn on a site of Ti", "note": "r²SCAN gave the host's atoms moments of up to 0.42 μB, though it isn't a magnet. It tends to overstate metals' magnetism.", "r2SCAN": -0.127, "PBEsol": -0.038, "RPBE": -0.062}, {"member": "Fe on a site of Ti", "note": "r²SCAN gave the host's atoms moments of up to 0.3 μB, though it isn't a magnet. It tends to overstate metals' magnetism.", "r2SCAN": -0.204, "PBEsol": -0.132, "RPBE": -0.158}, {"member": "Co on a site of Ti", "note": "r²SCAN in VASP gave no result, as its run crashed, or ran out of time or memory. The lowest form found isn't the same at every site, so a lower one may have been missed at some. The guest lies 0.36 Å off its site at the reference, and not every direction was tried at each site. In PBEsol the largest moments at the main sites are 0, 1.0 and 0 μB, unlike r²SCAN's, so its energies are of another magnetic state. r²SCAN gave the host's atoms moments of up to 0.47 μB, though it isn't a magnet. It tends to overstate metals' magnetism.", "r2SCAN": -0.218, "PBEsol": 0.006, "RPBE": -0.061}, {"member": "Ni on a site of Ti", "note": "r²SCAN gave the host's atoms moments of up to 0.42 μB, though it isn't a magnet. It tends to overstate metals' magnetism.", "r2SCAN": -0.094, "PBEsol": -0.046, "RPBE": -0.07}, {"member": "Cu on a site of Ti", "note": "r²SCAN gave the host's atoms moments of up to 0.45 μB, though it isn't a magnet. It tends to overstate metals' magnetism.", "r2SCAN": -0.147, "PBEsol": -0.099, "RPBE": -0.121}, {"member": "Zn on a site of Ti", "note": "r²SCAN gave the host's atoms moments of up to 0.47 μB, though it isn't a magnet. It tends to overstate metals' magnetism.", "r2SCAN": -0.203, "PBEsol": -0.173, "RPBE": -0.18}, {"member": "Ga on a site of Ti", "note": "r²SCAN gave the host's atoms moments of up to 0.37 μB, though it isn't a magnet. It tends to overstate metals' magnetism.", "r2SCAN": -0.264, "PBEsol": -0.248, "RPBE": -0.236}, {"member": "Ge on a site of Ti", "note": "r²SCAN gave the host's atoms moments of up to 0.33 μB, though it isn't a magnet. It tends to overstate metals' magnetism.", "r2SCAN": -0.327, "PBEsol": -0.313, "RPBE": -0.291}, {"member": "As on a site of Ti", "note": "The two farthest sites differ by 0.026 eV, or 6% of the largest energy near the fault, so the reference is that uncertain. r²SCAN gave the host's atoms moments of up to 0.27 μB, though it isn't a magnet. It tends to overstate metals' magnetism.", "r2SCAN": -0.404, "PBEsol": -0.385, "RPBE": -0.36}, {"member": "Se on a site of Ti", "note": "The two farthest sites differ by 0.027 eV, or 6% of the largest energy near the fault, so the reference is that uncertain. r²SCAN gave the host's atoms moments of up to 0.22 μB, though it isn't a magnet. It tends to overstate metals' magnetism.", "r2SCAN": -0.482, "PBEsol": -0.454, "RPBE": -0.432}, {"member": "Zr on a site of Ti", "r2SCAN": -0.104, "PBEsol": -0.109, "RPBE": -0.076}, {"member": "Nb on a site of Ti", "r2SCAN": -0.222, "PBEsol": -0.191, "RPBE": -0.179}, {"member": "Mo on a site of Ti", "note": "The lowest form found isn't the same at every site, so a lower one may have been missed at some.", "r2SCAN": -0.254, "PBEsol": -0.205, "RPBE": -0.2}, {"member": "Ru on a site of Ti", "note": "The lowest form found isn't the same at every site, so a lower one may have been missed at some. The guest lies 0.56 Å off its site at the reference, and not every direction was tried at each site. ", "r2SCAN": 0.006, "PBEsol": 0.027, "RPBE": 0.064}, {"member": "Rh on a site of Ti", "note": "r²SCAN gave the host's atoms moments of up to 0.3 μB, though it isn't a magnet. It tends to overstate metals' magnetism.", "r2SCAN": -0.112, "PBEsol": -0.063, "RPBE": -0.081}, {"member": "Pd on a site of Ti", "note": "r²SCAN gave the host's atoms moments of up to 0.39 μB, though it isn't a magnet. It tends to overstate metals' magnetism.", "r2SCAN": -0.181, "PBEsol": -0.113, "RPBE": -0.143}, {"member": "Ag on a site of Ti", "note": "r²SCAN gave the host's atoms moments of up to 0.4 μB, though it isn't a magnet. It tends to overstate metals' magnetism.", "r2SCAN": -0.293, "PBEsol": -0.217, "RPBE": -0.249}, {"member": "Cd on a site of Ti", "note": "r²SCAN gave the host's atoms moments of up to 0.3 μB, though it isn't a magnet. It tends to overstate metals' magnetism.", "r2SCAN": -0.365, "PBEsol": -0.307, "RPBE": -0.325}, {"member": "In on a site of Ti", "r2SCAN": -0.401, "PBEsol": -0.36, "RPBE": -0.359}, {"member": "Sn on a site of Ti", "note": "r²SCAN gave the host's atoms moments of up to 0.27 μB, though it isn't a magnet. It tends to overstate metals' magnetism.", "r2SCAN": -0.431, "PBEsol": -0.387, "RPBE": -0.377}, {"member": "Sb on a site of Ti", "note": "The two farthest sites differ by 0.026 eV, or 6% of the largest energy near the fault, so the reference is that uncertain.", "r2SCAN": -0.468, "PBEsol": -0.419, "RPBE": -0.408}, {"member": "La on a site of Ti", "r2SCAN": -0.61, "PBEsol": -0.567, "RPBE": -0.485, "r2SCAN in VASP": -0.606}, {"member": "Hf on a site of Ti", "r2SCAN": -0.042, "PBEsol": -0.045, "RPBE": -0.031}, {"member": "Ta on a site of Ti", "r2SCAN": -0.2, "PBEsol": -0.166, "RPBE": -0.162}, {"member": "W on a site of Ti", "r2SCAN": -0.318, "PBEsol": -0.259, "RPBE": -0.254}, {"member": "Re on a site of Ti", "note": "The lowest form found isn't the same at every site, so a lower one may have been missed at some. The guest lies 0.41 Å off its site at the reference, and not every direction was tried at each site. ", "r2SCAN": -0.178, "PBEsol": -0.124, "RPBE": -0.129}, {"member": "Os on a site of Ti", "note": "The lowest form found isn't the same at every site, so a lower one may have been missed at some. The guest lies 0.48 Å off its site at the reference, and not every direction was tried at each site. r²SCAN gave the host's atoms moments of up to 0.27 μB, though it isn't a magnet. It tends to overstate metals' magnetism.", "r2SCAN": -0.073, "PBEsol": -0.048, "RPBE": 0.007}, {"member": "Ir on a site of Ti", "note": "r²SCAN gave the host's atoms moments of up to 0.27 μB, though it isn't a magnet. It tends to overstate metals' magnetism.", "r2SCAN": -0.174, "PBEsol": -0.119, "RPBE": -0.119}, {"member": "Pt on a site of Ti", "note": "r²SCAN gave the host's atoms moments of up to 0.33 μB, though it isn't a magnet. It tends to overstate metals' magnetism.", "r2SCAN": -0.214, "PBEsol": -0.141, "RPBE": -0.16}, {"member": "Au on a site of Ti", "note": "r²SCAN gave the host's atoms moments of up to 0.35 μB, though it isn't a magnet. It tends to overstate metals' magnetism.", "r2SCAN": -0.325, "PBEsol": -0.246, "RPBE": -0.268}, {"member": "Pb on a site of Ti", "note": "r²SCAN gave the host's atoms moments of up to 0.24 μB, though it isn't a magnet. It tends to overstate metals' magnetism.", "r2SCAN": -0.533, "PBEsol": -0.466, "RPBE": -0.466}, {"member": "Bi on a site of Ti", "r2SCAN": -0.57, "PBEsol": -0.496, "RPBE": -0.496}]}, {"quantity": "the segregation energy on the next site, 3.5 Å from the fault's middle, in eV", "methods_and_checks": [{"for": ["a vacancy of Ti"], "about": "Each energy is against a site far from the fault, and is negative where the fault binds the guest. r²SCAN relaxed a member in our DFT code, with plane waves and PAW, and any other functional is a single point on that structure, scaled to its own volume but for HSE06 and TASK. These segregation energies haven't been checked against measurements."}, {"for": ["Li on a site of Ti", "Be on a site of Ti", "Mg on a site of Ti", "Al on a site of Ti", "Si on a site of Ti", "P on a site of Ti", "S on a site of Ti", "Ca on a site of Ti", "Sc on a site of Ti", "V on a site of Ti", "Cr on a site of Ti", "Mn on a site of Ti", "Fe on a site of Ti", "Co on a site of Ti", "Ni on a site of Ti", "Cu on a site of Ti", "Zn on a site of Ti", "Ga on a site of Ti", "Ge on a site of Ti", "As on a site of Ti", "Se on a site of Ti", "Zr on a site of Ti", "Nb on a site of Ti", "Mo on a site of Ti", "Ru on a site of Ti", "Rh on a site of Ti", "Pd on a site of Ti", "Ag on a site of Ti", "Cd on a site of Ti", "In on a site of Ti", "Sn on a site of Ti", "Sb on a site of Ti", "La on a site of Ti", "Hf on a site of Ti", "Ta on a site of Ti", "W on a site of Ti", "Re on a site of Ti", "Os on a site of Ti", "Ir on a site of Ti", "Pt on a site of Ti", "Au on a site of Ti", "Pb on a site of Ti", "Bi on a site of Ti"], "about": "Each energy is against a site far from the fault, and is negative where the fault binds the guest. r²SCAN relaxed a member in our DFT code, with plane waves and PAW, and any other functional is a single point on that structure, scaled to its own volume but for HSE06 and TASK. No segregation energy has been checked directly. The changes that they imply in an intrinsic fault's energy missed their check against four measured alloys of Cu and Ag, with 5 to 10% of solute: all fell, as measured, but the median error was 75% (8 mJ/m²), and the three of Cu fell too far."}], "members": [{"member": "a vacancy of Ti", "note": "r²SCAN gave the host's atoms moments of up to 0.61 μB, though it isn't a magnet. It tends to overstate metals' magnetism.", "r2SCAN": -0.083, "PBEsol": -0.047, "RPBE": -0.041}, {"member": "Li on a site of Ti", "note": "r²SCAN gave the host's atoms moments of up to 0.55 μB, though it isn't a magnet. It tends to overstate metals' magnetism.", "r2SCAN": -0.102, "PBEsol": -0.088, "RPBE": -0.078}, {"member": "Be on a site of Ti", "note": "r²SCAN gave the host's atoms moments of up to 0.49 μB, though it isn't a magnet. It tends to overstate metals' magnetism.", "r2SCAN": -0.112, "PBEsol": -0.098, "RPBE": -0.086}, {"member": "Mg on a site of Ti", "note": "r²SCAN gave the host's atoms moments of up to 0.34 μB, though it isn't a magnet. It tends to overstate metals' magnetism.", "r2SCAN": -0.125, "PBEsol": -0.115, "RPBE": -0.109}, {"member": "Al on a site of Ti", "note": "r²SCAN gave the host's atoms moments of up to 0.32 μB, though it isn't a magnet. It tends to overstate metals' magnetism.", "r2SCAN": -0.156, "PBEsol": -0.14, "RPBE": -0.132}, {"member": "Si on a site of Ti", "note": "r²SCAN gave the host's atoms moments of up to 0.24 μB, though it isn't a magnet. It tends to overstate metals' magnetism.", "r2SCAN": -0.165, "PBEsol": -0.135, "RPBE": -0.134}, {"member": "P on a site of Ti", "r2SCAN": -0.197, "PBEsol": -0.149, "RPBE": -0.158}, {"member": "S on a site of Ti", "note": "The two farthest sites differ by 0.140 eV, or 47% of the largest energy near the fault, so the reference is that uncertain. The lowest form found isn't the same at every site, so a lower one may have been missed at some. The guest lies 0.36 Å off its site at the reference, and not every direction was tried at each site. r²SCAN gave the host's atoms moments of up to 0.33 μB, though it isn't a magnet. It tends to overstate metals' magnetism.", "r2SCAN": -0.29, "PBEsol": -0.293, "RPBE": -0.242}, {"member": "Ca on a site of Ti", "note": "r²SCAN gave the host's atoms moments of up to 0.48 μB, though it isn't a magnet. It tends to overstate metals' magnetism.", "r2SCAN": -0.027, "PBEsol": -0.015, "RPBE": -0.023}, {"member": "Sc on a site of Ti", "r2SCAN": 0.031, "PBEsol": 0.029, "RPBE": 0.027}, {"member": "V on a site of Ti", "note": "In r²SCAN our DFT code warned of cancelled_moments. In PBEsol the largest moments at the main sites are 0, 0 and 0 μB, unlike r²SCAN's, so its energies are of another magnetic state. In RPBE the largest moments at the main sites are 0.75, 0.75 and 0.83 μB, unlike r²SCAN's, so its energies are of another magnetic state. r²SCAN gave the host's atoms moments of up to 0.39 μB, though it isn't a magnet. It tends to overstate metals' magnetism. Every method takes the structures that r²SCAN prefers. At one or more sites, PBEsol prefers another form or spin, so from its own lowest structures its energies would differ.", "r2SCAN": -0.083}, {"member": "Cr on a site of Ti", "note": "In PBEsol the largest moments at the main sites are 2.24, 2.19 and 2.28 μB, unlike r²SCAN's, so its energies are of another magnetic state. r²SCAN gave the host's atoms moments of up to 0.39 μB, though it isn't a magnet. It tends to overstate metals' magnetism.", "r2SCAN": -0.114, "PBEsol": -0.079, "RPBE": -0.074}, {"member": "Mn on a site of Ti", "note": "r²SCAN gave the host's atoms moments of up to 0.42 μB, though it isn't a magnet. It tends to overstate metals' magnetism.", "r2SCAN": -0.134, "PBEsol": -0.097, "RPBE": -0.087}, {"member": "Fe on a site of Ti", "note": "r²SCAN gave the host's atoms moments of up to 0.3 μB, though it isn't a magnet. It tends to overstate metals' magnetism.", "r2SCAN": -0.137, "PBEsol": -0.131, "RPBE": -0.11}, {"member": "Co on a site of Ti", "note": "r²SCAN in VASP gave no result, as its run crashed, or ran out of time or memory. The lowest form found isn't the same at every site, so a lower one may have been missed at some. The guest lies 0.36 Å off its site at the reference, and not every direction was tried at each site. In PBEsol the largest moments at the main sites are 0, 1.0 and 0 μB, unlike r²SCAN's, so its energies are of another magnetic state. r²SCAN gave the host's atoms moments of up to 0.47 μB, though it isn't a magnet. It tends to overstate metals' magnetism.", "r2SCAN": -0.158, "PBEsol": -0.156, "RPBE": -0.121}, {"member": "Ni on a site of Ti", "note": "r²SCAN gave the host's atoms moments of up to 0.42 μB, though it isn't a magnet. It tends to overstate metals' magnetism.", "r2SCAN": -0.185, "PBEsol": -0.173, "RPBE": -0.145}, {"member": "Cu on a site of Ti", "note": "r²SCAN gave the host's atoms moments of up to 0.45 μB, though it isn't a magnet. It tends to overstate metals' magnetism.", "r2SCAN": -0.162, "PBEsol": -0.145, "RPBE": -0.129}, {"member": "Zn on a site of Ti", "note": "r²SCAN gave the host's atoms moments of up to 0.47 μB, though it isn't a magnet. It tends to overstate metals' magnetism.", "r2SCAN": -0.163, "PBEsol": -0.147, "RPBE": -0.137}, {"member": "Ga on a site of Ti", "note": "r²SCAN gave the host's atoms moments of up to 0.37 μB, though it isn't a magnet. It tends to overstate metals' magnetism.", "r2SCAN": -0.193, "PBEsol": -0.166, "RPBE": -0.161}, {"member": "Ge on a site of Ti", "note": "r²SCAN gave the host's atoms moments of up to 0.33 μB, though it isn't a magnet. It tends to overstate metals' magnetism.", "r2SCAN": -0.216, "PBEsol": -0.174, "RPBE": -0.177}, {"member": "As on a site of Ti", "note": "The two farthest sites differ by 0.026 eV, or 6% of the largest energy near the fault, so the reference is that uncertain. r²SCAN gave the host's atoms moments of up to 0.27 μB, though it isn't a magnet. It tends to overstate metals' magnetism.", "r2SCAN": -0.246, "PBEsol": -0.189, "RPBE": -0.199}, {"member": "Se on a site of Ti", "note": "The two farthest sites differ by 0.027 eV, or 6% of the largest energy near the fault, so the reference is that uncertain. r²SCAN gave the host's atoms moments of up to 0.22 μB, though it isn't a magnet. It tends to overstate metals' magnetism.", "r2SCAN": -0.291, "PBEsol": -0.226, "RPBE": -0.244}, {"member": "Zr on a site of Ti", "r2SCAN": 0.001, "PBEsol": 0.001, "RPBE": 0.003}, {"member": "Nb on a site of Ti", "r2SCAN": -0.069, "PBEsol": -0.064}, {"member": "Mo on a site of Ti", "note": "The lowest form found isn't the same at every site, so a lower one may have been missed at some.", "r2SCAN": -0.115, "PBEsol": -0.119, "RPBE": -0.099}, {"member": "Ru on a site of Ti", "note": "The lowest form found isn't the same at every site, so a lower one may have been missed at some. The guest lies 0.56 Å off its site at the reference, and not every direction was tried at each site. ", "r2SCAN": -0.164, "PBEsol": -0.17, "RPBE": -0.143}, {"member": "Rh on a site of Ti", "note": "r²SCAN gave the host's atoms moments of up to 0.3 μB, though it isn't a magnet. It tends to overstate metals' magnetism.", "r2SCAN": -0.205, "PBEsol": -0.201, "RPBE": -0.172}, {"member": "Pd on a site of Ti", "note": "r²SCAN gave the host's atoms moments of up to 0.39 μB, though it isn't a magnet. It tends to overstate metals' magnetism.", "r2SCAN": -0.204, "PBEsol": -0.194, "RPBE": -0.169}, {"member": "Ag on a site of Ti", "note": "r²SCAN gave the host's atoms moments of up to 0.4 μB, though it isn't a magnet. It tends to overstate metals' magnetism.", "r2SCAN": -0.213, "PBEsol": -0.197, "RPBE": -0.179}, {"member": "Cd on a site of Ti", "note": "r²SCAN gave the host's atoms moments of up to 0.3 μB, though it isn't a magnet. It tends to overstate metals' magnetism.", "r2SCAN": -0.233, "PBEsol": -0.212, "RPBE": -0.199}, {"member": "In on a site of Ti", "r2SCAN": -0.264, "PBEsol": -0.236, "RPBE": -0.224}, {"member": "Sn on a site of Ti", "note": "r²SCAN gave the host's atoms moments of up to 0.27 μB, though it isn't a magnet. It tends to overstate metals' magnetism.", "r2SCAN": -0.29, "PBEsol": -0.248, "RPBE": -0.241}, {"member": "Sb on a site of Ti", "note": "The two farthest sites differ by 0.026 eV, or 6% of the largest energy near the fault, so the reference is that uncertain.", "r2SCAN": -0.308, "PBEsol": -0.25, "RPBE": -0.25}, {"member": "La on a site of Ti", "r2SCAN": -0.099, "PBEsol": -0.104, "RPBE": -0.07, "r2SCAN in VASP": -0.099}, {"member": "Hf on a site of Ti", "r2SCAN": 0.008, "PBEsol": 0.01, "RPBE": 0.01}, {"member": "Ta on a site of Ti", "r2SCAN": -0.06, "RPBE": -0.05}, {"member": "W on a site of Ti", "r2SCAN": -0.123, "PBEsol": -0.12, "RPBE": -0.106}, {"member": "Re on a site of Ti", "note": "The lowest form found isn't the same at every site, so a lower one may have been missed at some. The guest lies 0.41 Å off its site at the reference, and not every direction was tried at each site. ", "r2SCAN": -0.143, "PBEsol": -0.171, "RPBE": -0.13}, {"member": "Os on a site of Ti", "note": "The lowest form found isn't the same at every site, so a lower one may have been missed at some. The guest lies 0.48 Å off its site at the reference, and not every direction was tried at each site. r²SCAN gave the host's atoms moments of up to 0.27 μB, though it isn't a magnet. It tends to overstate metals' magnetism.", "r2SCAN": -0.181, "PBEsol": -0.203, "RPBE": -0.155}, {"member": "Ir on a site of Ti", "note": "r²SCAN gave the host's atoms moments of up to 0.27 μB, though it isn't a magnet. It tends to overstate metals' magnetism.", "r2SCAN": -0.232, "PBEsol": -0.221, "RPBE": -0.192}, {"member": "Pt on a site of Ti", "note": "r²SCAN gave the host's atoms moments of up to 0.33 μB, though it isn't a magnet. It tends to overstate metals' magnetism.", "r2SCAN": -0.247, "PBEsol": -0.23, "RPBE": -0.201}, {"member": "Au on a site of Ti", "note": "r²SCAN gave the host's atoms moments of up to 0.35 μB, though it isn't a magnet. It tends to overstate metals' magnetism.", "r2SCAN": -0.263, "PBEsol": -0.239, "RPBE": -0.215}, {"member": "Pb on a site of Ti", "note": "r²SCAN gave the host's atoms moments of up to 0.24 μB, though it isn't a magnet. It tends to overstate metals' magnetism.", "r2SCAN": -0.343, "PBEsol": -0.294, "RPBE": -0.286}, {"member": "Bi on a site of Ti", "r2SCAN": -0.364, "PBEsol": -0.302, "RPBE": -0.3}]}]}